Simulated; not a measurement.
{"formula": "SrBi2F8", "space_group": "C2/m", "property": "lattice thermal conductivity", "of": {"temperature_K": 300}, "method": {"name": "harmonic phonons by finite displacements in r²SCAN", "program": "Our DFT code for the forces and phonopy 4.13 for the interpolation, with our own scripts for the force constants and sums", "known_error": "In our tests of r²SCAN, 11 of 136 crystals with a measured structure had an imaginary mode, and in 7 crystals whose lowest mode was at 20i to 73i cm⁻¹, VASP's lay within 9 cm⁻¹ of it."}, "notes": ["Wavevectors q are in the reciprocal axes of the conventional cell. After ≡ comes the shortest equivalent one.", "The vibrations are calculated without spin–orbit coupling, which can shift them with such heavy atoms.", "The remaining notes are on the crystal's structure and ground state.", "Without spin–orbit coupling, the gap in r²SCAN of a compound of Pb, Bi or Po can be far wider than the real one, as it is in PbTe and Bi₂Te₃.", "With spin–orbit coupling a gap in r²SCAN is usually too narrow, so it needn't be nearer the real one than the gap without."], "caution": "Some of these results are doubtful; see the notes after them.", "values": {"conductivity_W_per_m_K": null}, "structure": {"cell": {"a": 7.116, "b": 10.531, "c": 4.311, "beta": 102.77}, "sites": [["Sr", "2a", 0, 0, 0], ["Bi", "4h", 0, 0.3212, 0.5], ["F", "4g", 0, 0.2397, 0], ["F", "4i", 0.3652, 0, 0.1878], ["F", "8j", 0.1853, 0.134, 0.5737]], "relaxed_in": "r²SCAN", "starting_structure": "a calculated one, made by putting other elements into a structure from the Materials Project or the Crystallography Open Database and relaxing it with the learned potential PET-OMat"}, "ground_state": {"method": "r²SCAN", "program": "our DFT code", "energy_above_hull_meV_per_atom": 29, "magnetic_order": "none"}, "notes_on_the_results": {"notes": ["No conductivity was calculated, since the Boltzmann equation needs every phonon to be real.", "There are imaginary modes at 6 of the 6 wavevectors that were calculated. The lowest calculated mode is 64i cm⁻¹ at q = (1, 0, 1/2) ≡ (0, 1, 1/2). It has 86% of its kinetic energy on F and 14% on Sr. F moves furthest. So the crystal would distort at 0 K, unless zero-point motion prevents it. Heat can make such a structure stable, which harmonic phonons can't show."]}, "run_times": {"this_property": ["Our DFT code, r²SCAN single point, 23 runs (11 atoms, 96 k-points): 10 to 19 s each on 4 vCPUs (AMD EPYC), summing to 6.0 min.", "Our DFT code, r²SCAN single point, 67 runs (22 atoms, 48 k-points): 8 to 17 s each on 16 vCPUs (AMD EPYC), summing to 12 min.", "Our DFT code, r²SCAN DFPT permittivity and Born charges with their ground state (11 atoms, 72 k-points, further k-points of its own for the field's response): 8 s on 16 vCPUs (AMD EPYC).", "phonopy, phonon spectrum and thermal properties from given force constants (11 atoms): 10 s on 4 vCPUs (Intel Xeon).", "phonopy, phonon density of states from given force constants (11 atoms): 4 s on 4 vCPUs (Intel Xeon).", "Together these used 3.7 vCPU-hours."]}}